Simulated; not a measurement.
{"formula": "MgCr2O2(PO4)2", "space_group": "P-1", "property": "refractive index and optical absorption", "method": {"name": "r²SCAN+U by independent particles, moved to HSE06's gap, without excitons, local fields, phonons or spin–orbit coupling", "program": "dft", "known_error": "We have no test on magnets, and in our tests on 54 other crystals with direct gaps over 1.2 eV, it missed the refractive index measured below the gap by 3% on average."}, "notes": ["HSE06 can hold up moments and open a false gap in a compound that is really a metal, as many with one d electron or a mixed valence are.", "The onsets share the error of HSE06's gap. In our tests on 44 magnetic insulators of 3d metals, HSE06 missed the measured gap, mostly an edge of absorption, by 0.7 eV on average, and was usually too wide.", "Coordinates of k are in the reciprocal axes of the conventional cell.", "The remaining notes are on the crystal's structure and ground state.", "r²SCAN+U can choose the wrong magnetic order, or give one to a crystal that really has none."], "caution": "Some of these results are doubtful; see the notes after them.", "structure": {"cell": {"a": 5.043, "b": 5.288, "c": 6.925, "alpha": 109.5, "beta": 108.58, "gamma": 93.74}, "sites": [["Mg", "1a", 0, 0, 0], ["Cr", "1c", 0, 0.5, 0], ["Cr", "1g", 0, 0.5, 0.5], ["P", "2i", 0.3645, 0.1478, 0.73], ["O", "2i", 0.0451, 0.3895, 0.2303], ["O", "2i", 0.2399, 0.2345, 0.9166], ["O", "2i", 0.2435, 0.8516, 0.5844], ["O", "2i", 0.3172, 0.3491, 0.6123], ["O", "2i", 0.309, 0.8236, 0.1617]], "relaxed_in": "r²SCAN+U (U = 1 eV on Cr)", "starting_structure": "a calculated one from the Materials Project"}, "values": {"refractive_index_at_long_wavelengths": 2.38, "electronic_permittivity": 5.97, "refractive_index_at_589_nm": 1.9, "refractive_index_at_589_nm_by_polarisation": {"at 5° from c": 1.3, "at 46° from a": 2.03, "at 33° from b": 2.39}, "birefringence_at_long_wavelengths": 1.219, "birefringence_at_589_nm": 1.086, "abbe_number": null, "onset_of_direct_absorption_at_1_per_μm_eV": 1.67, "onset_above_band_gap_eV": 0.46, "onset_of_direct_absorption_at_10_per_μm_eV": 1.74, "direct_absorption_at_589_nm_per_μm": 22, "efficiency_of_an_ideal_solar_cell_0.5_μm_thick_by_direct_absorption_percent": 19.5}, "ground_state": {"method": "r²SCAN+U", "program": "dft", "energy_above_hull_meV_per_atom": 76, "magnetic_order": "ferromagnetic"}, "notes_on_the_results": {"notes": ["Every transition is moved up by 1.17 eV, which makes the least direct gap 1.65 eV, as in HSE06. The band gap in HSE06 is 1.22 eV, and without phonons nothing is absorbed between the two.", "The transition across r²SCAN+U's least direct gap, at the zone-boundary point k = (0.5, −0.5, 0), is forbidden or nearly so: its Kane energy 2|p|²/m is under 0.01 eV. No transition at that point up to 3.0 eV higher has a mean Kane energy of 1 eV. But absorption is strong just above that gap, so the transition across the least direct gap doesn't describe the edge.", "Some polarisation reaches 1 per μm at 1.66 eV, and at 1.75 eV all of them do, a spread of 0.09 eV. The first polarisation lies at 24° from c and the last at 28° from a, 90° apart.", "Up to 9 eV, the mean ε₂, smoothed by 0.1 eV, has peaks of 14 at 1.8 eV and 3.7 at 5.6 eV.", "Light of 589 nm lies above the direct gap, so the index there is the real part of a complex one, which we haven't tested and which can change fast with the wavelength. The mean index doesn't rise from 656 nm to 486, where it is 2.54 and 1.93, so it has no Abbe number.", "The mean indices, the absorption, its onsets and the efficiency are from n and k averaged over the three principal polarisations, whose permittivities are the eigenvalues of the complex tensor. The electronic permittivity is the mean of those eigenvalues in the static limit, and so needn't be the mean index squared. At 589 nm the three polarisations have indices of 1.31, 2.02 and 2.37, and coefficients 4πk/λ of 58, 1.8 and 5.6 per μm. The principal polarisations aren't all linear here, so their indices differ from those of linear ones, which give the birefringence. The onsets that are given for single polarisations are for linear ones, which needn't be these. Where the polarisations differ much, a real film or powder can be far from their mean, depending on its grains' size and orientation. Strong transitions at lower photon energies push at least one polarisation's ε₁ near or below zero there. Local fields and those transitions' lifetimes would move and weaken that resonance, so the values at this wavelength are only rough.", "Sunlight (AM1.5G) offers 39.1 mA/cm² above the band gap of 1.22 eV, of which a film 500 nm thick on a mirror, with no reflection at its front, absorbs 23.3 by direct transitions. With only the radiative loss of a perfect absorber with that gap, a film's efficiency would be 19.5%. With so indirect a gap a real film also absorbs with a phonon's help, as silicon does, and could be far more efficient. That is as uncertain as the absorption near the edge.", "The shift exceeds the gap that it corrects, so the strength of the absorption near the edge is uncertain. Where that absorption is strong, the index is uncertain too, even at long wavelengths. In a magnet one shift for all transitions is crude, and those within an ion's own shell, which colour many such crystals, are missing.", "The remaining notes are on the crystal's structure and ground state.", "Another structure of this formula, one from the Materials Project in space group P1, lies 40 meV per atom below the crystal.", "In our tests on oxides of tetravalent or pentavalent Cr, so narrow a gap in r²SCAN with a U was typically a quarter of HSE06's. So it may be several times too narrow, though the only one that we could set against measurement was too wide."]}, "run_times": {"this_property": ["HSE06 single point with band energies (15 atoms, 48 k-points, bands at 11 k-points, spin-polarised): 39 s on 16 vCPUs (AMD EPYC).", "r²SCAN+U single point with independent-particle optics (15 atoms, 288 k-points, 105 bands, k·p interpolation between the k-points, spin-polarised): 1.7 min on 16 vCPUs (Intel Xeon).", "r²SCAN+U single point with independent-particle optics (15 atoms, 288 k-points, 1 k-point for the optics, 28 empty bands, spin-polarised): 97 s on 16 vCPUs (Intel Xeon).", "Together these used 63 vCPU-minutes."]}}